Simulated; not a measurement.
{"material": "amorphous SiO₂/largely crystalline HfO₂ with an oxide layer of Rb, at 10.9×10¹⁴ cations/cm²", "family": "thinner and thicker dipole layers between amorphous silica and largely crystalline hafnia", "design": {"dopant": "Rb", "codopant": null, "share": 50, "cations": 12}, "added_cations_1e14_per_cm2": {"Rb": 10.88}, "method": "Learned potentials made this structure. NEP89 quenched the two films, and PET-MAD relaxed them, and then, with every mass set to 25 u, melted the middle of the stack at 5000 K, held it at 3200 K for 4.5 ps, cooled it to 1400 K in 9 ps and then to 100 K, and relaxed it. r²SCAN at 500 eV (PAW, Γ point, dipole correction) then relaxed it for up to 12 steps, towards 0.12 eV/Å. Atoms tagged 0 stayed where the potentials put them, and those tagged 2 moved as one body. The undoped stacks' and crystalline oxides' values were calculated beforehand in the DFT code, with the same PAW files. A threshold shift is the vacuum step of a blank, which is the same stack with a layer of HfO₂, less this stack's. The blank's layer has as many cations as this one. What HSE06 adds to the blank is taken from a blank with eight. No cell was tested for whether bonds still join the silica to the hafnia.", "check_against_measurements": "At this dose the method failed its check. With La, Al and Y, mean shifts from the blank were 0.37 V off, where predicting no shift gives 0.29, though the three came out in the measured order. From the stack with no layer, which wasn't the check's zero, they were 0.20 V off. The measured values were interpolated or scaled from other doses, and the other elements and quantities are unchecked at this one. No measured shift was compared for Rb.", "limits": "There is no silicon channel, gate metal or fixed charge, and the layer was put at the interface by hand. The potentials have no explicit long-range electrostatics. PET-MAD's energies favour large dipoles more than r²SCAN's do, so it probably exaggerates differences between layers. The slab's free faces can set its gap. The melt's height is fixed by an assumed volume for each oxide, which the added thickness mostly repeats.", "note": "This is one small glass. Its step scatters from glass to glass by 0.6 to 1.2 V, depending on the layer, so only the mean of many is a prediction. A state's shares are as the DFT code divides it among the atoms, and another division would give other shares.", "zero_of_the_shifts": "The blank only adds HfO₂ to HfO₂, which should shift nothing, yet its vacuum step lies 0.41 ± 0.05 V from that of the stack with no layer, for an unknown cause. So the zero of these shifts is unsure by about that much, and those from the blank were mostly more negative than the measured ones.", "threshold_shift_of_all_cells_V": {"mean": -2.973, "standard_error": 0.124, "cells": 98, "mean_from_the_stack_with_no_layer": -2.576}, "r2SCAN": {"vacuum_step_hafnia_less_silica_eV": 1.308, "slab_gap_eV": 1.486, "highest_filled_state_shares": {"O": 0.96, "Si": 0.0, "Hf": 0.01, "Rb": 0.03}, "lowest_empty_state_shares": {"O": 0.34, "Si": 0.64, "Hf": 0.0, "Rb": 0.02}, "threshold_shift_V": -2.32, "largest_force_left_eV_per_angstrom": 0.1, "dopants": {"Rb": {"effective_coordination_number": 5.06, "oxygen_bond_angstrom": 2.842, "share_of_its_oxygens_on_Si": 0.54, "share_of_its_oxygens_on_Hf": 0.46}}, "Si_O_Si_bridges": 44, "oxygens_on_one_Si": 6, "O_O_bonds": 1}, "structure_from_the_learned_potentials": {"cell_angstrom": [10.5, 10.5, 31.0], "elements": "O O Si O O O O O O Si Si O Si Si Si O O O Si O O O Si O O O Si Si O O Si O O O Si O Si O O Si O O O O O Si O Si O Si Si O O Si Si Si O O O O O Si O O O O Si Si O O O O Hf O O Hf Hf O O Hf O O O Hf O O O O O O O O O Hf O O O Hf Hf O O Hf O Hf O O Hf O Hf O Hf O O O Hf O Hf Hf O O O O O Hf Hf O Hf Hf Hf Hf O O O O O O Hf O O O O Hf O O Rb Rb O Rb Rb Rb O O Rb O O Rb Rb O Rb Rb Rb Rb", "tags": "011110111000001011111011111000010110111000100010011000110110111011010101211221211111222112112222112221111222212121111222221121121111112211222222111111111111111111", "positions_angstrom": [[4.499, 5.243, 8.162], [5.295, 2.056, 15.143], [6.075, 1.766, 13.828], [6.326, 8.253, 12.389], [1.784, 7.752, 11.587], [5.368, 9.921, 7.991], [7.73, 1.933, 13.925], [8.867, 1.46, 11.556], [10.448, 6.197, 10.501], [0.792, 3.009, 8.812], [7.914, 2.068, 6.538], [8.447, 5.785, 8.671], [2.76, 0.124, 5.798], [0.438, 2.083, 6.027], [9.113, 6.732, 9.78], [2.792, 8.955, 5.384], [10.108, 3.662, 11.843], [8.1, 7.034, 11.0], [0.821, 6.403, 11.908], [5.657, 6.808, 10.2], [9.275, 8.105, 8.909], [0.823, 3.657, 5.643], [2.431, 7.91, 10.083], [5.991, 1.081, 9.955], [8.333, 9.946, 13.149], [7.583, 3.69, 10.895], [1.24, 1.859, 14.291], [3.788, 9.513, 8.185], [1.086, 4.467, 8.093], [6.609, 2.054, 5.533], [2.963, 7.455, 6.215], [3.137, 6.457, 9.93], [4.731, 3.863, 5.907], [5.667, 2.891, 12.637], [4.543, 5.712, 9.696], [4.02, 1.155, 5.379], [1.239, 3.537, 11.688], [0.055, 6.545, 13.259], [5.866, 0.213, 13.262], [8.201, 5.135, 7.214], [9.337, 1.757, 5.785], [6.716, 5.608, 6.645], [2.125, 0.635, 14.742], [8.079, 3.522, 7.242], [2.84, 0.066, 7.417], [6.01, 0.874, 8.407], [1.8, 2.504, 12.793], [5.057, 2.26, 6.065], [9.622, 5.495, 6.444], [9.017, 2.936, 10.862], [6.15, 4.035, 11.589], [3.342, 8.028, 7.692], [1.396, 0.926, 5.337], [5.08, 5.308, 6.632], [0.044, 8.798, 8.096], [6.59, 6.906, 11.537], [7.493, 1.018, 7.728], [10.23, 1.198, 13.852], [1.803, 5.034, 11.925], [1.676, 6.366, 6.232], [1.67, 2.921, 10.193], [6.798, 9.349, 13.56], [9.738, 2.9, 9.423], [4.261, 6.503, 5.834], [3.42, 9.223, 9.805], [6.386, 5.494, 12.37], [0.707, 5.04, 6.581], [8.819, 1.008, 13.132], [0.707, 1.94, 7.609], [1.086, 3.081, 15.295], [5.08, 1.998, 7.678], [6.726, 8.755, 14.996], [9.009, 4.765, 24.124], [5.536, 0.155, 21.828], [7.316, 7.867, 20.015], [3.758, 2.178, 25.229], [7.258, 2.179, 25.231], [1.201, 2.051, 19.728], [5.506, 6.128, 25.604], [2.093, 8.9, 19.804], [2.033, 10.225, 21.96], [5.488, 7.645, 21.774], [10.234, 7.398, 19.772], [9.031, 8.872, 20.498], [0.254, 8.902, 23.848], [9.01, 3.323, 25.653], [3.757, 8.901, 23.845], [6.883, 2.683, 20.353], [2.002, 2.305, 22.089], [3.761, 6.179, 23.646], [8.878, 4.401, 17.964], [8.989, 7.555, 21.997], [7.252, 8.9, 23.846], [9.002, 10.014, 24.131], [7.255, 6.181, 23.646], [9.003, 0.879, 25.603], [1.984, 5.07, 22.075], [0.164, 6.291, 21.468], [5.505, 10.018, 24.134], [7.262, 3.651, 23.837], [2.006, 3.321, 25.647], [0.42, 1.057, 21.395], [0.29, 4.666, 20.133], [5.392, 4.051, 19.9], [8.902, 5.0, 21.916], [0.258, 6.182, 23.644], [5.51, 4.767, 24.122], [5.506, 0.882, 25.61], [0.254, 7.424, 25.234], [9.073, 10.302, 22.035], [3.756, 7.425, 25.234], [3.656, 10.318, 19.866], [9.001, 8.569, 25.658], [5.441, 5.062, 21.929], [8.76, 3.919, 20.03], [3.902, 7.779, 19.9], [7.158, 6.476, 21.56], [0.256, 2.178, 25.228], [2.005, 6.126, 25.6], [3.76, 3.65, 23.836], [2.006, 0.879, 25.601], [0.253, 0.93, 23.644], [3.98, 2.598, 20.389], [7.471, 1.114, 21.474], [7.252, 7.425, 25.235], [0.237, 10.023, 19.998], [2.094, 3.641, 20.606], [2.005, 10.013, 24.129], [5.54, 9.071, 19.985], [3.734, 6.502, 21.505], [1.873, 7.478, 21.349], [7.509, 10.368, 19.952], [3.513, 5.117, 19.976], [5.628, 9.022, 18.1], [3.763, 0.93, 23.646], [2.005, 8.568, 25.657], [3.626, 0.976, 21.53], [5.197, 3.977, 18.018], [7.253, 0.931, 23.647], [0.258, 3.651, 23.834], [5.503, 8.572, 25.663], [2.009, 4.765, 24.122], [9.006, 6.128, 25.602], [5.508, 3.325, 25.649], [0.482, 8.929, 14.351], [4.11, 6.618, 17.604], [9.242, 2.23, 21.193], [7.476, 7.128, 17.412], [4.192, 9.693, 15.876], [7.83, 9.817, 10.291], [4.899, 4.365, 10.586], [1.937, 8.516, 17.942], [0.681, 5.943, 17.732], [1.209, 8.205, 9.072], [9.074, 2.946, 18.219], [9.253, 4.437, 14.631], [3.757, 0.958, 11.397], [7.153, 5.244, 19.912], [3.63, 4.219, 14.321], [0.104, 0.82, 17.533], [3.319, 2.04, 17.5], [6.77, 1.492, 17.587]]}, "structure_after_r2SCAN": {"cell_angstrom": [10.5, 10.5, 31.0], "elements": "O O Si O O O O O O Si Si O Si Si Si O O O Si O O O Si O O O Si Si O O Si O O O Si O Si O O Si O O O O O Si O Si O Si Si O O Si Si Si O O O O O Si O O O O Si Si O O O O Hf O O Hf Hf O O Hf O O O Hf O O O O O O O O O Hf O O O Hf Hf O O Hf O Hf O O Hf O Hf O Hf O O O Hf O Hf Hf O O O O O Hf Hf O Hf Hf Hf Hf O O O O O O Hf O O O O Hf O O Rb Rb O Rb Rb Rb O O Rb O O Rb Rb O Rb Rb Rb Rb", "tags": "011110111000001011111011111000010110111000100010011000110110111011010101211221211111222112112222112221111222212121111222221121121111112211222222111111111111111111", "positions_angstrom": [[4.499, 5.243, 8.162], [5.292, 2.169, 15.045], [6.152, 1.915, 13.776], [6.366, 8.452, 12.243], [1.771, 7.85, 11.55], [5.368, 9.921, 7.991], [7.798, 2.047, 13.975], [8.856, 1.625, 11.572], [10.433, 6.302, 10.495], [0.792, 3.009, 8.812], [7.914, 2.068, 6.538], [8.447, 5.785, 8.671], [2.76, 0.124, 5.798], [0.438, 2.083, 6.027], [9.128, 6.8, 9.712], [2.792, 8.955, 5.384], [10.163, 3.797, 11.796], [8.108, 7.23, 10.876], [0.819, 6.51, 11.913], [5.668, 6.915, 10.114], [9.31, 8.104, 8.728], [0.823, 3.657, 5.643], [2.431, 7.958, 10.071], [6.022, 1.046, 9.954], [8.417, 10.076, 13.096], [7.636, 3.86, 10.843], [1.394, 1.845, 14.128], [3.788, 9.513, 8.185], [1.086, 4.467, 8.093], [6.609, 2.054, 5.533], [2.963, 7.455, 6.215], [3.155, 6.521, 9.903], [4.731, 3.863, 5.907], [5.793, 3.05, 12.61], [4.564, 5.783, 9.681], [4.02, 1.155, 5.379], [1.294, 3.674, 11.643], [0.089, 6.661, 13.283], [5.978, 0.377, 13.174], [8.201, 5.135, 7.214], [9.337, 1.757, 5.785], [6.716, 5.608, 6.645], [2.225, 0.515, 14.178], [8.079, 3.522, 7.242], [2.84, 0.066, 7.417], [6.01, 0.874, 8.407], [1.878, 2.67, 12.731], [5.057, 2.26, 6.065], [9.622, 5.495, 6.444], [9.048, 3.074, 10.861], [6.215, 4.203, 11.575], [3.342, 8.028, 7.692], [1.396, 0.926, 5.337], [5.08, 5.308, 6.632], [0.114, 8.759, 7.968], [6.611, 7.075, 11.442], [7.493, 1.018, 7.728], [10.288, 1.357, 13.814], [1.825, 5.177, 11.85], [1.676, 6.366, 6.232], [1.695, 2.983, 10.163], [6.875, 9.492, 13.452], [9.744, 2.921, 9.409], [4.261, 6.503, 5.834], [3.409, 9.271, 9.788], [6.446, 5.682, 12.296], [0.707, 5.04, 6.581], [8.873, 1.147, 13.137], [0.707, 1.94, 7.609], [1.341, 2.894, 15.316], [5.08, 1.998, 7.678], [6.772, 8.848, 14.859], [8.421, 5.504, 23.866], [4.959, 0.867, 21.567], [6.725, 8.566, 19.791], [3.17, 2.917, 24.972], [6.67, 2.918, 24.974], [0.696, 2.705, 19.485], [4.919, 6.866, 25.347], [1.511, 9.614, 19.61], [1.442, 10.937, 21.698], [4.899, 8.348, 21.53], [9.603, 8.069, 19.513], [8.438, 9.57, 20.27], [-0.334, 9.641, 23.59], [8.422, 4.062, 25.396], [3.169, 9.64, 23.587], [6.341, 3.379, 20.036], [1.415, 3.027, 21.843], [3.174, 6.918, 23.388], [8.282, 5.053, 17.688], [8.413, 8.264, 21.761], [6.664, 9.639, 23.589], [8.414, 10.753, 23.873], [6.668, 6.92, 23.388], [8.415, 1.618, 25.346], [1.428, 5.785, 21.799], [-0.421, 6.994, 21.219], [4.917, 10.756, 23.876], [6.674, 4.39, 23.58], [1.419, 4.06, 25.39], [-0.163, 1.764, 21.156], [-0.272, 5.361, 19.887], [4.828, 4.741, 19.59], [8.308, 5.707, 21.622], [-0.33, 6.921, 23.387], [4.922, 5.506, 23.865], [4.918, 1.621, 25.353], [-0.334, 8.163, 24.976], [8.489, 11.036, 21.78], [3.168, 8.164, 24.976], [3.076, 11.004, 19.67], [8.414, 9.308, 25.401], [4.854, 5.765, 21.639], [8.211, 4.613, 19.776], [3.313, 8.482, 19.662], [6.57, 7.166, 21.304], [-0.332, 2.917, 24.97], [1.417, 6.864, 25.343], [3.172, 4.388, 23.578], [1.418, 1.618, 25.343], [-0.334, 1.669, 23.387], [3.451, 3.3, 20.169], [6.897, 1.834, 21.232], [6.664, 8.164, 24.977], [-0.353, 10.71, 19.768], [1.543, 4.334, 20.341], [1.417, 10.752, 23.871], [4.963, 9.778, 19.808], [3.154, 7.185, 21.247], [1.273, 8.182, 21.091], [6.93, 11.067, 19.736], [2.954, 5.812, 19.674], [5.074, 9.777, 17.912], [3.176, 1.669, 23.389], [1.418, 9.307, 25.399], [3.038, 1.698, 21.307], [4.637, 4.599, 17.687], [6.665, 1.67, 23.39], [-0.33, 4.39, 23.576], [4.915, 9.311, 25.405], [1.422, 5.504, 23.865], [8.418, 6.866, 25.345], [4.92, 4.064, 25.391], [0.419, 9.051, 14.644], [3.516, 7.393, 17.391], [8.668, 2.939, 20.918], [7.002, 7.518, 17.339], [4.275, 10.03, 15.47], [8.088, 9.986, 10.229], [4.95, 4.467, 10.575], [1.316, 9.258, 17.72], [0.156, 6.641, 17.599], [1.218, 8.239, 9.034], [8.816, 3.686, 17.942], [9.434, 4.45, 14.943], [3.754, 0.949, 11.519], [6.569, 5.936, 19.63], [3.808, 4.407, 14.955], [-0.336, 1.405, 17.322], [3.033, 2.097, 17.534], [6.504, 2.124, 17.482]]}, "run_times": ["melt and quench of 2 cells with the learned potential PET-MAD, 64 runs (162 atoms): 3,650 to 7,437 s each on 4 vCPUs (AMD EPYC).", "r²SCAN relaxation, 106 runs (162 atoms): 187 to 972 s each on 16 vCPUs (AMD EPYC, Intel Xeon).", "HSE06 single point, 4 runs (162 atoms): 448 to 1,031 s each on 16 vCPUs (AMD EPYC, Intel Xeon).", "r²SCAN relaxation (162 atoms): 435 s on 16 vCPUs (AMD EPYC)."]}